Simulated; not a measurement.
{"material": "amorphous N₅₂Si₄₈ at 2.539 g/cm³", "family": "covalent amorphous films", "design": {"base": "Si", "second": "N", "second_percent": 52, "third": null, "third_percent": 0, "fourth": null, "fourth_percent": 0, "packing": 86}, "nominal_atomic_percent": {"N": 52.0, "Si": 48.0}, "method": "One cell of this glass, which learned potentials quenched from the melt and DFT then relaxed. One cell's values scatter about the glass's. Springs hindered gas molecules from forming while it was hot, and where there is Si they also hinder any O from bonding to C or H. The density is an input. So fast a quench leaves far more dangling bonds than a real film has, and the composition may really crystallise or unmix. VASP then calculated the cells in r²SCAN+rVV10 at one k-point, without spin. A cell counts as relaxed if no force is over 0.15 eV/Å. A learned potential proposes how the ions follow a strain or a field, and directions in which it slides are pinned. That can leave one cell's modulus a fifth too high. The moduli are Voigt's averages, an upper bound. Neighbours are counted within 0.4 Å of the sum of their covalent radii but not across four-membered rings, and their means are over the atoms other than hydrogen. The mean bond length averages each kind of bond's median, and leaves out bonds to hydrogen. The formation energy is from the elements' crystals and molecules, whose runs had their own cutoff and k-meshes, with no correction. The electrons' responses are plain r²SCAN's. The spectrum is of independent electrons on a finer mesh, with the empty bands raised by HSE06's shift. The index is at 633 nm, from ε∞ in a finite field, with that spectrum's dispersion. A defect's absorption can pull a cell's index below √ε∞.", "check_against_measurements": {"summary": "Against measurements on deposited films, at their measured densities, this method's mean error, and its root-mean-square error in a change, were: Young's modulus 15% high and 31% (9 cases, and 4 with no value); index 31% high and 76% (10 cases, and 7 with no value); dielectric constant κ 4% low and 23% (13 cases, and 1 with no value). Over amorphous materials of all sorts, they were 1% high and 2% for 50 bond lengths, and 1% high and 13% for 53 coordination numbers. The index did no better than predicting no change. No formation energy or thermal conductivity was compared.", "properties": {"Young's modulus": {"bar": "missed, with an error in a change of 31%, against a bar of 22% and 143% for predicting no change", "least_change_taken_as_resolved": "37%"}, "dielectric constant κ": {"bar": "missed, with an error in a change of 23%, against a bar of 15% and 40% for predicting no change", "least_change_taken_as_resolved": "27%"}, "mean bond length": {"bar": "missed, with an error in a change of 2.7% among films, against a bar of 2% and 22% for predicting no change", "least_change_taken_as_resolved": "4%"}, "mean coordination number": {"bar": "missed, with an error in a change of 13% (15% among films), against a bar of 10% and 69% for predicting no change", "least_change_taken_as_resolved": "17%"}}, "failed": {"refractive index": "an error in a change of 76%, against a bar of 3.5% and 18% for predicting no change"}}, "atoms_in_the_cell": {"N": 52, "Si": 48}, "density_g_per_cm3": 2.539, "youngs_modulus_gpa": 181.435, "mean_coordination": 3.44, "mean_bond_length_angstrom": 1.821, "formation_energy_ev_per_atom": -0.849, "pressure_gpa": -6.171, "static_dielectric_constant": 8.689, "refractive_index": 2.015, "bulk_modulus_gpa": 104.102, "shear_modulus_gpa": 75.002, "electronic_dielectric_constant": 4.928, "hse06_gap_between_levels_at_gamma_ev": 0.859, "failures": [], "structure_from_the_learned_potential": {"cubic_cell_side_angstrom": 11.074, "positions_angstrom": {"N": [[8.46, 6.898, 4.665], [4.245, 4.524, 0.823], [7.604, 10.081, 7.789], [7.092, 3.808, 0.454], [0.445, 1.399, 9.757], [8.834, 4.247, 2.562], [1.161, 2.496, 5.737], [8.091, 7.537, 2.002], [5.713, 1.976, 9.679], [3.304, 10.402, 1.381], [7.516, 4.154, 4.979], [6.31, 2.527, 3.131], [6.678, 2.71, 7.203], [3.718, 2.355, 7.75], [7.162, 0.943, 0.834], [9.77, 10.807, 10.88], [5.337, 0.291, 6.968], [5.457, 0.138, 3.478], [5.142, 8.329, 2.636], [7.635, 7.524, 7.279], [10.263, 8.153, 0.264], [10.374, 4.751, 5.167], [10.022, 0.463, 7.412], [10.694, 3.403, 8.023], [1.362, 9.74, 10.605], [3.026, 2.35, 10.639], [2.009, 0.53, 3.871], [4.221, 2.267, 5.259], [7.702, 0.84, 5.593], [1.133, 9.308, 5.392], [3.533, 2.021, 2.369], [6.293, 5.437, 2.619], [3.554, 9.265, 4.609], [6.533, 9.251, 5.231], [8.571, 1.782, 9.416], [9.441, 2.509, 5.894], [9.595, 2.23, 0.93], [10.532, 0.336, 4.574], [5.989, 6.713, 0.454], [7.934, 8.638, 10.207], [10.533, 8.51, 3.43], [3.677, 11.036, 9.347], [1.861, 7.901, 1.732], [0.228, 2.915, 3.137], [5.537, 8.133, 8.923], [0.949, 0.777, 1.369], [3.847, 8.51, 11.044], [10.74, 6.102, 2.835], [10.098, 8.963, 8.611], [9.326, 9.355, 5.848], [2.676, 0.216, 6.557], [9.789, 4.532, 10.581]], "Si": [[8.563, 6.095, 7.618], [8.828, 3.784, 0.84], [3.892, 10.584, 7.621], [7.183, 4.09, 3.278], [2.497, 0.62, 2.203], [7.924, 8.226, 5.681], [4.198, 8.26, 7.707], [10.822, 3.433, 6.272], [10.468, 7.253, 8.283], [2.737, 1.944, 6.308], [9.441, 0.828, 5.789], [6.143, 2.26, 0.332], [8.706, 1.066, 0.051], [0.142, 4.372, 9.463], [9.359, 9.971, 7.481], [9.564, 9.271, 10.211], [6.755, 10.657, 6.333], [5.216, 9.522, 4.005], [8.915, 5.841, 9.888], [5.102, 2.009, 6.738], [7.065, 2.075, 8.726], [5.174, 7.724, 10.492], [0.41, 0.092, 10.923], [2.838, 6.561, 7.099], [8.589, 7.477, 0.335], [2.226, 7.959, 5.091], [8.732, 5.339, 5.463], [9.379, 7.246, 3.188], [1.318, 6.532, 9.201], [10.664, 9.631, 4.726], [10.237, 1.736, 8.604], [1.335, 2.77, 10.559], [3.536, 8.684, 1.712], [0.945, 8.106, 0.153], [5.808, 4.98, 0.974], [7.187, 8.59, 8.596], [0.866, 7.415, 3.104], [6.364, 7.106, 2.16], [7.752, 2.634, 5.808], [7.035, 0.851, 2.753], [2.379, 10.451, 5.099], [3.087, 10.082, 10.699], [10.408, 4.452, 3.415], [4.041, 2.88, 0.929], [3.969, 1.714, 9.36], [0.177, 2.346, 1.476], [0.67, 1.595, 4.264], [4.763, 1.79, 3.635]]}}, "structure_relaxed_by_dft": {"cubic_cell_side_angstrom": 11.074, "positions_angstrom": {"N": [[8.455, 6.912, 4.667], [4.253, 4.509, 0.79], [7.604, 10.081, 7.798], [7.093, 3.809, 0.428], [0.463, 1.4, 9.759], [8.834, 4.249, 2.541], [1.157, 2.503, 5.728], [8.081, 7.527, 2.003], [5.712, 1.986, 9.654], [3.288, 10.397, 1.383], [7.538, 4.152, 4.957], [6.338, 2.485, 3.158], [6.66, 2.745, 7.18], [3.705, 2.354, 7.74], [7.176, 0.948, 0.783], [9.775, 10.814, 10.844], [5.341, 0.316, 6.973], [5.4, 0.115, 3.524], [5.115, 8.319, 2.658], [7.62, 7.532, 7.281], [10.264, 8.179, 0.294], [10.362, 4.748, 5.156], [10.038, 0.453, 7.425], [10.732, 3.423, 8.034], [1.372, 9.73, 10.592], [3.041, 2.316, 10.646], [2.003, 0.531, 3.867], [4.211, 2.263, 5.249], [7.71, 0.85, 5.637], [1.1, 9.324, 5.366], [3.536, 2.017, 2.356], [6.288, 5.413, 2.618], [3.53, 9.23, 4.658], [6.519, 9.256, 5.252], [8.581, 1.805, 9.391], [9.44, 2.517, 5.939], [9.601, 2.237, 0.899], [10.534, 0.351, 4.59], [5.992, 6.703, 0.466], [7.941, 8.63, 10.211], [10.525, 8.518, 3.426], [3.682, 11.028, 9.331], [1.86, 7.907, 1.748], [0.221, 2.906, 3.112], [5.531, 8.137, 8.936], [0.94, 0.753, 1.366], [3.859, 8.513, 11.058], [10.73, 6.108, 2.839], [10.105, 8.942, 8.604], [9.311, 9.368, 5.843], [2.67, 0.209, 6.547], [9.821, 4.538, 10.579]], "Si": [[8.516, 6.079, 7.621], [8.827, 3.792, 0.821], [3.903, 10.599, 7.597], [7.179, 4.056, 3.27], [2.495, 0.624, 2.198], [7.913, 8.239, 5.685], [4.232, 8.287, 7.699], [10.822, 3.447, 6.276], [10.461, 7.23, 8.294], [2.735, 1.937, 6.288], [9.444, 0.837, 5.811], [6.159, 2.245, 0.301], [8.704, 1.074, 0.019], [0.204, 4.352, 9.494], [9.359, 9.965, 7.485], [9.567, 9.271, 10.207], [6.753, 10.671, 6.347], [5.189, 9.528, 4.034], [9.02, 5.884, 9.865], [5.099, 2.034, 6.727], [7.07, 2.112, 8.705], [5.175, 7.708, 10.506], [0.414, 0.078, 10.91], [2.763, 6.69, 7.167], [8.597, 7.47, 0.344], [2.184, 7.968, 5.11], [8.722, 5.349, 5.462], [9.363, 7.254, 3.187], [1.301, 6.521, 9.232], [10.636, 9.655, 4.712], [10.248, 1.744, 8.6], [1.359, 2.736, 10.566], [3.541, 8.684, 1.724], [0.939, 8.125, 0.178], [5.815, 4.972, 0.966], [7.186, 8.595, 8.605], [0.852, 7.419, 3.12], [6.353, 7.092, 2.175], [7.749, 2.638, 5.8], [7.12, 0.741, 2.753], [2.356, 10.45, 5.095], [3.097, 10.08, 10.696], [10.395, 4.449, 3.401], [4.058, 2.865, 0.928], [3.983, 1.711, 9.349], [0.172, 2.327, 1.458], [0.664, 1.601, 4.257], [4.78, 1.764, 3.625]]}}, "run_times": ["melt and quenches on learned NEPs in LAMMPS, and an anneal on PET-MAD-S 1.6, 6 runs (100 atoms): 4,591 to 4,750 s each on 4 vCPUs (AMD EPYC).", "r²SCAN+rVV10 relaxation in VASP, 6 runs (100 atoms): 334 to 991 s each on 16 vCPUs (AMD EPYC, Intel Xeon).", "r²SCAN response to a field in VASP, 4 runs (100 atoms): 659 to 1,736 s each on 16 vCPUs (AMD EPYC, Intel Xeon).", "r²SCAN response to a field in VASP (again, by damped steps, as the Born charges had missed their sum rule), 4 runs (100 atoms): 4,770 to 8,720 s each on 16 vCPUs (AMD EPYC).", "r²SCAN+rVV10 force constants in VASP, 4 runs (100 atoms): 505 to 820 s each on 16 vCPUs (AMD EPYC, Intel Xeon).", "r²SCAN+rVV10 elastic constants in VASP, 6 runs (100 atoms): 806 to 1,452 s each on 16 vCPUs (AMD EPYC, Intel Xeon).", "HSE06 levels in VASP, 4 runs (100 atoms): 100 to 123 s each on 16 vCPUs (AMD EPYC, Intel Xeon).", "r²SCAN optical spectrum in VASP, 4 runs (100 atoms): 367 to 553 s each on 16 vCPUs (AMD EPYC, Intel Xeon)."]}